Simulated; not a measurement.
{"formula": "SrCu9Si4", "space_group": "I4/mcm", "property": "relaxed structure and formation energy", "method": {"name": "r²SCAN", "program": "dft", "known_error": "On alloys and other crystals with few anions or none in our tests, it missed measured formation enthalpies by 0.05 eV per atom and volumes by 1.5% on average. Its competing phases and elements may have used one too. Put on one zero, their energies agreed within 0.13 meV per atom in nine of ten, but about one magnetic run in fifty ended in another state."}, "notes": ["A learned potential took the relaxation's first steps, and DFT finished it. No distortion of lower symmetry was looked for, except any that an order of spins or orbitals brings, so the crystal may be unstable against one.", "The hull is built from a list of measured and predicted phases of these elements, in the same method. Most of those were relaxed by a learned potential and then loosely by DFT, which in a few left the potential's cell as it was.", "In our tests the cohesive energies of 22 transition metals missed by 0.4 eV per atom on average, and a compound carries its elements' errors in proportion.", "The states at the Fermi level are averaged over about 0.1 eV.", "A label such as Cu1 counts that element's sites, in the structure's order.", "The formation energy is relative to fcc Sr (ferromagnetic in r²SCAN, unlike the real metal; the moments lower it by about 8 meV per atom), fcc Cu and diamond Si.", "Our list of phases has no other structure of this formula, so none was compared."], "structure": {"cell": {"a": 8.087, "c": 11.531}, "sites": [["Sr", "4a", 0, 0, 0.25], ["Cu", "4d", 0, 0.5, 0], ["Cu", "16k", 0.0643, 0.2041, 0], ["Cu", "16l", 0.1229, 0.6229, 0.3176], ["Si", "16l", 0.1758, 0.6758, 0.1157]], "relaxed_in": "r²SCAN", "before_relaxation": {"source": "a measured one from the Crystallography Open Database", "space_group": "I4/mcm", "cell": {"a": 8.146, "c": 11.629}, "sites": [["Sr", "4a", 0, 0, 0.25], ["Cu", "4d", 0, 0.5, 0], ["Cu", "16k", 0.0634, 0.2042, 0], ["Cu", "16l", 0.1227, 0.6227, 0.3178], ["Si", "16l", 0.1776, 0.6776, 0.1162]]}}, "values": {"formation_energy_eV_per_atom": -0.243, "energy_above_hull_meV_per_atom": 0, "cohesive_energy_eV_per_atom": 4.21, "band_gap_eV": 0.0, "states_at_fermi_level_per_eV_per_atom": 0.16, "unenhanced_sommerfeld_coefficient_mJ_per_K2_per_mol_of_atoms": 0.37, "density_g_per_cm3": 6.8, "volume_Å3_per_atom": 13.47, "magnetic_order": "none", "dimensions_of_bonding": 3, "is_polar": false, "nearest_neighbours_Å": {"Cu–Si": 2.41, "Cu–Cu": 2.45, "Sr–Cu": 3.3}, "neighbours": {"Sr": "16 Cu (8 at 3.30 and 8 at 3.36 Å) and 8 Si at 3.36 Å", "Cu1": "4 Si at 2.41 Å and 8 Cu (4 at 2.45 and 4 at 2.53 Å) [icosahedron]", "Cu2": "6 Cu (3 at 2.45, 2 at 2.57 and 1 at 2.65 Å), 4 Si (2 at 2.50 and 2 at 2.55 Å) and 2 Sr at 3.36 Å", "Cu3": "4 Si (1 at 2.41, 1 at 2.43 and 2 at 2.57 Å), 6 Cu (3 at 2.53, 2 at 2.57 and 1 at 2.81 Å) and 2 Sr at 3.30 Å [1 more Cu at 3.30 Å]", "Si": "9 Cu at 2.41 to 2.57 Å, 1 Si at 2.67 Å and 2 Sr at 3.36 Å"}, "lowest_mixture_of_other_formulas": [{"formula": "Cu4Si", "space_group": "P2_13", "share_of_atoms": 0.625, "formation_energy_eV_per_atom": -0.081, "structure_is_from": "our own calculations"}, {"formula": "SrCu2Si2", "space_group": "I4/mmm", "share_of_atoms": 0.357, "formation_energy_eV_per_atom": -0.375, "structure_is_from": "the Materials Project"}, {"formula": "Si", "share_of_atoms": 0.018}], "energy_above_that_mixture_meV_per_atom": -59}, "measured": ["Measured at an unlisted temperature: a = 8.146 Å and c = 11.629 Å (Kranenberg and Mewis, Zeitschrift für anorganische und allgemeine Chemie 629, 1023, 2003; COD 1537040). The relaxed volume is 2.3% smaller. In the measured cell, the relaxed fractional coordinates put every atom within 0.03 Å of its measured place.", "Measured: volume 13.78 Å³/atom (diffraction)."], "notes_on_the_results": {"notes": ["The relaxed crystal is itself among the listed phases, one from the Materials Project, and the Materials Project or the COD lists a sample in its space group.", "No lower state came from starting with parallel spins."]}, "run_times": {"relaxation_and_ground_state": ["The learned potential PET-MAD, first guess at the structure, which DFT may not use (28 atoms): 14 s on 4 vCPUs (AMD EPYC).", "r²SCAN single point, 2 runs (28 atoms): 27 s (5×5×5 k-mesh, light settings) and 31 s (3×3×3 k-mesh, spin-polarised) on 4 vCPUs (AMD EPYC).", "r²SCAN single point, 3 runs (28 atoms): from 15 s (6×6×6 k-mesh) to 22 s (5×5×5 k-mesh, spin-polarised, light settings) on 16 vCPUs (AMD EPYC), summing to 56 s.", "r²SCAN relaxation (28 atoms, 5×5×5 k-mesh, 4 steps): 20 s on 16 vCPUs (AMD EPYC).", "r²SCAN single point with band energies (28 atoms, 5×5×5 k-mesh, bands at 59 k-points): 28 s on 16 vCPUs (AMD EPYC).", "Together these used 33 vCPU-minutes."]}}